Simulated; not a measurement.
{"formula": "CoAs3", "space_group": "Im-3", "property": "relaxed structure and ground state", "method": {"name": "r²SCAN", "program": "dft", "in_general": "The crystal is relaxed with density functional theory in a plane-wave PAW code, using r²SCAN, a meta-GGA functional, with spin. DFT starts from a learned potential's guess (PET-MAD or PET-OMat) where that lies near the starting structure, and from the starting structure too where the guess goes far. A few collinear magnetic orders are tried wherever a moment survives, and the relaxation keeps the starting symmetry unless such an order lowers it. All this is at 0 K, for perfectly ordered crystals, without zero-point energy, spin–orbit coupling, a Hubbard U or long-range dispersion forces.", "caveats": ["r²SCAN puts the magnetic metals Cr, Fe and Co too low in energy beside many of their compounds, so one that has been made can seem unstable, most of all where that element is among its competing phases. In our tests, the formation energies of CoSb, Co₂P, Zr₂Co, HfCo₂, FeGe, FeSi and Cr₃Si lay about 0.1 to 0.2 eV per atom above measured ones, but those of Pt's alloys with Cr or Fe (CrPt₃, FePt, FePt₃ and Fe₃Pt) lay about as far below."]}, "notes": ["r²SCAN puts the magnetic metals Cr, Fe and Co too low in energy beside many of their compounds, so one that has been made can seem unstable, most of all where that element is among its competing phases. In our tests, the formation energies of CoSb, Co₂P, Zr₂Co, HfCo₂, FeGe, FeSi and Cr₃Si lay about 0.1 to 0.2 eV per atom above measured ones, but those of Pt's alloys with Cr or Fe (CrPt₃, FePt, FePt₃ and Fe₃Pt) lay about as far below."], "structure": {"cell": {"a": 8.201}, "sites": [["Co", "8c", 0.25, 0.25, 0.25], ["As", "24g", 0, 0.1507, 0.3418]], "relaxed_in": "r²SCAN", "starting_structure": "a measured one from the Crystallography Open Database", "before_relaxation": {"space_group": "Im-3", "cell": {"a": 8.195}, "sites": [["Co", "8c", 0.25, 0.25, 0.25], ["As", "24g", 0, 0.1503, 0.3431]]}}, "values": {"volume_Å3_per_atom": 17.23, "density_g_per_cm3": 6.83, "formation_energy_eV_per_atom": -0.285, "cohesive_energy_eV_per_atom": 3.62, "band_gap_eV": 0.18, "least_direct_gap_eV": 0.18, "magnetic_order": "none"}, "measured": ["Measured at an unlisted temperature: a = 8.195 Å (Mandel and Donohue, Acta Crystallographica B 27, 2288, 1971; COD 2106188). The relaxed volume is 0.2% larger. In the measured cell, the relaxed fractional coordinates put every atom within 0.02 Å of its measured place."], "notes_on_the_results": {"notes": ["Relaxed CoAs₃: space group Im-3, 16 atoms in the primitive cell, 17.23 Å³ per atom, 6.83 g/cm³", "Neighbours: Co has 6 As at 2.33 Å [CoAs₆ octahedron, angles 85 to 95°]. As has 2 Co at 2.33 Å and 2 As at 2.47 and 2.60 Å.", "Formation energy: −0.285 eV per atom, from ferromagnetic fcc Co (space group Fm-3m, lower in r²SCAN than its usual form) and black As (space group Cmce, not its usual form).", "Magnetism: no moments survive from a start with parallel spins.", "Band gap (r²SCAN): 0.18 eV, direct, at Γ."]}, "run_times": {"this_calculation": ["r²SCAN single point, 4 runs (16 atoms): from 4 s (4×4×4 k-mesh, light settings) to 18 s (32 k-points, spin-polarised) on 4 vCPUs (AMD EPYC), summing to 44 s.", "r²SCAN relaxation (16 atoms, 4×4×4 k-mesh, 4 steps): 20 s on 4 vCPUs (AMD EPYC).", "r²SCAN single point with band energies, 3 runs (16 atoms, 5×5×5 k-mesh): from 8 s (bands at 2 k-points) to 17 s (bands at 35 k-points) on 4 vCPUs (AMD EPYC), summing to 38 s.", "Together these used 6.8 vCPU-minutes."]}}